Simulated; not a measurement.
{"formula": "Ca2Ag3Al", "space_group": "P6_3/mmc", "property": "Bader charges", "method": {"name": "r²SCAN, with Bader's analysis of the density", "program": "our DFT code", "known_error": "In our tests on over 100 crystals, our DFT code's and VASP's mean charges of an element differed by 0.01 e in the median, and by about 0.3 e at most, in perchlorates, where our DFT code's match a calculation with all the electrons."}, "notes": ["A Bader charge is not an oxidation state: in a salt it's usually smaller, and in an alloy it also counts how the atoms share the space.", "Our own script averages the atoms' charges, and gives any maximum of the density on a bond between two like atoms of a non-metal or metalloid to those atoms.", "Electrons between the atoms, as in an electride, count as an atom's unless the density has a maximum there."], "values": {"mean_charges_e": {"Ca": 1.35, "Ag": -0.93, "Al": 0.11}, "mean_basin_volumes_Å3": {"Ca": 14.9, "Ag": 26.3, "Al": 20.3}}, "structure": {"cell": {"a": 5.776, "c": 8.924}, "sites": [["Ca", "4f", "1/3", "2/3", 0.0564], ["Ag", "6h", 0.8327, 0.6654, 0.25], ["Al", "2a", 0, 0, 0]], "relaxed_in": "r²SCAN", "starting_structure": "a calculated one from the Alexandria database"}, "ground_state": {"method": "r²SCAN", "program": "our DFT code", "energy_above_hull_meV_per_atom": 0, "magnetic_order": "none"}, "run_times": {"this_property": ["Our DFT code, r²SCAN single point with Bader charges (12 atoms, 486 k-points): 26 s on 4 vCPUs (AMD EPYC)."]}}